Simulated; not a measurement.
{"formula": "Pd2Au", "space_group": "I4/mmm", "property": "Bader charges", "method": {"name": "r²SCAN, with Bader's analysis of the density", "program": "our DFT code", "known_error": "In our tests on over 100 crystals, our DFT code's and VASP's mean charges of an element differed by 0.01 e in the median, and by about 0.3 e at most, in perchlorates, where our DFT code's match a calculation with all the electrons."}, "notes": ["A Bader charge is not an oxidation state: in a salt it's usually smaller, and in an alloy it also counts how the atoms share the space.", "Our own script averages the atoms' charges, and gives any maximum of the density on a bond between two like atoms of a non-metal or metalloid to those atoms.", "Electrons between the atoms, as in an electride, count as an atom's unless the density has a maximum there.", "The values leave out spin–orbit coupling."], "values": {"mean_charges_e": {"Pd": 0.04, "Au": -0.08}, "mean_basin_volumes_Å3": {"Pd": 15.1, "Au": 17.0}}, "structure": {"cell": {"a": 2.806, "c": 12.017}, "sites": [["Pd", "4e", 0, 0, 0.3302], ["Au", "2a", 0, 0, 0]], "relaxed_in": "r²SCAN", "starting_structure": "a calculated one from the Alexandria database"}, "ground_state": {"method": "r²SCAN", "program": "our DFT code", "energy_above_hull_meV_per_atom": 23, "magnetic_order": "none"}, "notes_on_the_results": {"notes": ["The remaining notes are on the crystal's structure and ground state.", "Another structure of this formula, one from Alexandria in space group Immm, lies 10 meV per atom below the crystal."]}, "run_times": {"this_property": ["Our DFT code, r²SCAN single point with Bader charges (3 atoms, 4,608 k-points): 14 s on 4 vCPUs (AMD EPYC)."]}}